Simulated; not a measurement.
{"formula": "Cr2PaIO8", "space_group": "Cmmm", "property": "band gap", "method": {"name": "HSE06, without phonons or spin–orbit coupling, but for the values that name the coupling", "program": "dft", "known_error": "In our tests on 44 magnetic insulators of 3d metals, HSE06 missed the measured gap, mostly an edge of absorption, by 0.7 eV on average, and was usually too wide."}, "notes": ["Whether the gap is direct is judged in the zone of the magnetic cell, which is twice as large as the crystal's primitive cell and folds its bands.", "Excitations within a partly filled d shell can absorb light far below this gap.", "That is with the moments along c, and is only an estimate, since a magnet's band edges may be other states in the two methods.", "The remaining notes are on the crystal's structure and ground state.", "Few compounds of Pa have been made, so a missing competing phase is likelier than usual.", "r²SCAN can choose the wrong magnetic order, or give one to a crystal that really has none."], "values": {"band_gap_eV": 2.61, "gap_type": "indirect", "least_direct_gap_eV": 3.02, "band_gap_with_spin_orbit_eV": 2.53}, "structure": {"cell": {"a": 6.643, "b": 6.665, "c": 6.607}, "sites": [["Cr", "4k", 0, 0, 0.2577], ["Pa", "2b", 0.5, 0, 0], ["I", "2c", 0.5, 0, 0.5], ["O", "4g", 0.1825, 0, 0], ["O", "4h", 0.1851, 0, 0.5], ["O", "8n", 0, 0.2955, 0.2597]], "relaxed_in": "r²SCAN", "starting_structure": "a calculated one from the Alexandria database"}, "ground_state": {"method": "r²SCAN", "program": "dft", "energy_above_hull_meV_per_atom": 204, "band_gap_eV": 1.64, "band_gap_with_spin_orbit_eV": 1.56, "magnetic_order": "antiferromagnetic"}, "notes_on_the_results": {"notes": ["The gap with spin–orbit coupling is HSE06's, less the 0.08 eV that the coupling takes from the gap in r²SCAN on this structure."]}, "run_times": {"this_property": ["HSE06 single point with band energies, 2 runs (24 atoms, 36 k-points, spin-polarised): 5.6 min (bands at 1 k-point) and 9.8 min (bands at 6 k-points) on 16 vCPUs (Intel Xeon)."]}}